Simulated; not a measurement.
{"formula": "Mg3Ni4Ga2", "space_group": "C2/m", "property": "relaxed structure and formation energy", "method": {"name": "r²SCAN", "program": "dft", "known_error": "On alloys and other crystals with few anions or none in our tests, it missed measured formation enthalpies by 0.05 eV per atom and volumes by 1.5% on average. Its competing phases and elements may have used any of our builds. Put on one zero, their energies agreed within 0.13 meV per atom in nine of ten, but about one magnetic run in fifty ended in another state."}, "notes": ["A learned potential took the relaxation's first steps, and DFT finished it. No distortion of lower symmetry was looked for, except any that an order of spins or orbitals brings, so the crystal may be unstable against one.", "The hull is built from a list of measured and predicted phases of these elements, in the same method. Most of those were relaxed by a learned potential and then loosely by DFT, which in a few left the potential's cell as it was.", "In our tests the cohesive energies of 22 transition metals missed by 0.4 eV per atom on average, and a compound carries its elements' errors in proportion.", "The states at the Fermi level are averaged over about 0.1 eV.", "A label such as Mg1 counts that element's sites, in the structure's order.", "The formation energy is relative to hcp Mg, ferromagnetic fcc Ni and α-Ga.", "Our list of phases has no other structure of this formula, so none was compared."], "structure": {"cell": {"a": 8.93, "b": 3.981, "c": 7.701, "beta": 98.63}, "sites": [["Mg", "2a", 0, 0, 0], ["Mg", "4i", 0.3779, 0, 0.6082], ["Ni", "4i", 0.0889, 0, 0.6329], ["Ni", "4i", 0.2721, 0, 0.9148], ["Ga", "4i", 0.3084, 0, 0.2308]], "relaxed_in": "r²SCAN", "before_relaxation": {"source": "a calculated one from the Alexandria database", "space_group": "C2/m", "cell": {"a": 8.949, "b": 4.031, "c": 7.783, "beta": 97.84}, "sites": [["Mg", "2a", 0, 0, 0], ["Mg", "4i", 0.3767, 0, 0.6063], ["Ni", "4i", 0.0869, 0, 0.6338], ["Ni", "4i", 0.2743, 0, 0.9142], ["Ga", "4i", 0.3098, 0, 0.2301]]}}, "values": {"formation_energy_eV_per_atom": -0.229, "energy_above_hull_meV_per_atom": 117, "cohesive_energy_eV_per_atom": 3.5, "band_gap_eV": 0.0, "states_at_fermi_level_per_eV_per_atom": 0.48, "unenhanced_sommerfeld_coefficient_mJ_per_K2_per_mol_of_atoms": 1.12, "density_g_per_cm3": 5.49, "volume_Å3_per_atom": 15.04, "magnetic_order": "none", "dimensions_of_bonding": 3, "is_polar": false, "nearest_neighbours_Å": {"Ni–Ga": 2.34, "Mg–Ni": 2.61}, "neighbours": {"Mg1": "8 Ni (2 at 2.61, 4 at 2.85 and 2 at 3.05 Å) and 6 Ga (2 at 3.05 and 4 at 3.31 Å)", "Mg2": "6 Ni at 2.62 to 2.77 Å, 4 Ga (1 at 2.88, 1 at 2.89 and 2 at 2.98 Å) and 3 Mg (1 at 2.94 and 2 at 3.29 Å)", "Ni1": "2 Ga at 2.37 Å, 2 Ni at 2.39 and 2.51 Å and 6 Mg at 2.62 to 3.05 Å", "Ni2": "3 Ga (2 at 2.34 and 1 at 2.41 Å), 3 Ni (2 at 2.45 and 1 at 2.51 Å) and 4 Mg (1 at 2.61, 1 at 2.67 and 2 at 2.85 Å)", "Ga": "5 Ni (2 at 2.34, 2 at 2.37 and 1 at 2.41 Å) and 7 Mg at 2.88 to 3.31 Å [distorted icosahedron]"}, "shortest_distances_of_other_pairs_Å": {"Ga–Ga": 3.98}, "lowest_mixture_of_other_formulas": [{"formula": "Mg4Ni5Ga3", "space_group": "Amm2", "share_of_atoms": 0.667, "formation_energy_eV_per_atom": -0.355, "structure_is_from": "our own calculations"}, {"formula": "Mg2Ni3Ga", "space_group": "R-3m", "share_of_atoms": 0.333, "formation_energy_eV_per_atom": -0.326, "structure_is_from": "OQMD"}], "energy_above_that_mixture_meV_per_atom": 117}, "notes_on_the_results": {"notes": ["No lower state came from starting with parallel or opposed spins."]}, "run_times": {"relaxation_and_ground_state": ["The learned potential PET-OMat, first guess at the structure, which DFT may not use (9 atoms): 13 s on 4 vCPUs (AMD EPYC).", "r²SCAN single point, 9 runs (9 atoms): from 20 s (240 k-points, light settings) to 53 s (240 k-points, spin-polarised, light settings) on 4 vCPUs (Intel Xeon), summing to 5.2 min.", "r²SCAN single point, 3 runs: from 8 s (9 atoms, 675 k-points) to 22 s (18 atoms, 144 k-points, spin-polarised, light settings) on 16 vCPUs, summing to 45 s.", "r²SCAN relaxation (9 atoms, 300 k-points, 6 steps): 8 s on 16 vCPUs (AMD EPYC).", "r²SCAN single point with band energies (9 atoms, 300 k-points, bands at 432 k-points): 18 s on 16 vCPUs (Intel Xeon).", "Together these used 40 vCPU-minutes."]}}